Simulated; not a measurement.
{"formula": "Ba2YTaO6", "space_group": "Fm-3m", "property": "the electronic and static permittivities, Born charges and optical vibrations at Γ", "method": {"name": "the dielectric response, starting from the crystal as relaxed in BLYP", "program": "our DFT code", "run_in": "BLYP", "as_run": ["Our DFT code calculated the response to a field and the vibrations at Γ by perturbation theory in BLYP, for the relaxed crystal."], "by_quantity": ["birefringence: BLYP, of the electrons alone, at long wavelengths; in size", "refractive index: BLYP, of the electrons alone, at long wavelengths"], "in_general": "Perturbation theory gives the electronic permittivity and, except in most magnets, the Born charges. Where it can't take the ground state's functional, another stands in. Harmonic vibrations give the ions' part. Against measurements, r²SCAN's electronic permittivity was typically 5% off (HSE06's 2%), at worst 31% high or 66% low, and the top frequency 3%. Across 120 crystals, r²SCAN's static permittivity was typically 4% off below 20, and 21% above. Our DFT code gives the electrons' response and force constants. A repeat uses VASP. Our own scripts take slopes where runs give only forces or Berry phases, impose symmetry and sum rules, find the modes, and apply Gonze and Lee's formulas."}, "notes": ["Our DFT code calculated the response to a field and the vibrations at Γ by perturbation theory in BLYP, for the relaxed crystal."], "caution": "Some of these results are doubtful; see the notes after them.", "structure": {"cell": {"a": 8.598}, "sites": [["Ba", "8c", 0.25, 0.25, 0.25], ["Y", "4a", 0, 0, 0], ["Ta", "4b", 0.5, 0.5, 0.5], ["O", "24e", 0.2644, 0, 0]], "relaxed_in": "BLYP", "starting_structure": "a calculated one from the Materials Project"}, "values": {"electronic_permittivity": 4.47, "static_permittivity": null, "refractive_index": 2.113, "birefringence": 0, "lowest_optical_vibration_at_Γ_in_cm⁻¹": -81, "highest_vibration_at_Γ_without_the_longitudinal_shift_in_cm⁻¹": 769, "highest_vibration_at_Γ_with_the_longitudinal_shift_in_cm⁻¹": 769}, "notes_on_the_results": {"notes": ["Electronic permittivity ε∞, with the ions held: 4.47. Well below the gap and above the vibrations, the mean gives a refractive index of 2.113.", "Born charges in e, as means over directions: Ba +2.73, Y +4.70, Ta +6.62, O −2.80 (principal values −4.52, −1.94 and −1.94).", "The static permittivity is too unsure to count as a result. A vibration at Γ is imaginary, at 81i cm⁻¹, so in BLYP the crystal would distort, unless zero-point motion or heat holds it. The ions' response holds only at a minimum. Moving the atoms along the vibration at 81i cm⁻¹ would lower the space group to I4/m, R-3 or C2/m, or further, depending on how its components are combined. As calculated, the static permittivity would be 65.6.", "Optical vibrations at Γ, without the longitudinal shift, in cm⁻¹: 81i (×3), 72* (×3), 85 (×3), 184 (×3), 191* (×3), 247* (×3), 367 (×3), 494* (×3), 520 (×2), 769. Those marked * are infrared-active. The lowest one's kinetic energy is 100% O, and the highest one's 100% O. With the field that a long polar wave brings, the polar vibrations reach 650 cm⁻¹ at most, so the highest frequency is still the 769 of one that isn't polar."], "on_the_method": {"caveats": ["The static permittivity is too unsure to count as a result. A vibration at Γ is imaginary, at 81i cm⁻¹, so in BLYP the crystal would distort, unless zero-point motion or heat holds it."]}}, "run_times": {"this_calculation": ["Our DFT code, BLYP DFPT Γ-point phonons, permittivity and Born charges with their ground state (10 atoms, 4×4×4 k-mesh, 4×4×4 k-mesh for the density and further k-points of its own for the field's response): 34 s on 4 vCPUs (Intel Xeon)."]}}